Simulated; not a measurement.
{"formula": "Ba3HfP3", "space_group": "P2_1/c", "property": "band gap", "method": {"name": "HSE06, without phonons or spin–orbit coupling, but for the values that name the coupling", "program": "dft", "known_error": "In our tests on 27 semiconductors to which it gave under 1 eV, HSE06 missed the measured gap by 0.2 eV on average."}, "notes": ["HSE06's band edges were sought on its k-mesh, at points where the ground state's bands lie at or near their edges, and where its own levels pointed to a narrower gap. So a place that symmetry doesn't fix is usually taken from those bands, and is only rough.", "The change that spin–orbit coupling makes to the gap is from HSE06 made self-consistent with it.", "Coordinates of k are in the reciprocal axes of the conventional cell."], "caution": "Some of these results are doubtful; see the notes after them.", "structure": {"cell": {"a": 9.169, "b": 7.85, "c": 12.553, "beta": 93.69}, "sites": [["Ba", "4e", 0.0589, 0.1506, 0.1423], ["Ba", "4e", 0.3368, 0.7113, 0.7961], ["Ba", "4e", 0.393, 0.2286, 0.9287], ["Hf", "4e", 0.1588, 0.5891, 0.0611], ["P", "4e", 0.1034, 0.0538, 0.3828], ["P", "4e", 0.2569, 0.6207, 0.5254], ["P", "4e", 0.3439, 0.0764, 0.6707]], "relaxed_in": "r²SCAN+rVV10", "starting_structure": "a calculated one from the Alexandria database"}, "values": {"band_gap_eV": 0.15, "gap_type": "indirect", "valence_top_at": "near k = (0.3, 0, −0.5)", "conduction_bottom_at": "Γ", "least_direct_gap_eV": 0.26, "least_direct_gap_at": "near k = (0.1, 0, −0.18)", "band_gap_with_spin_orbit_eV": 0.14, "least_direct_gap_with_spin_orbit_eV": 0.26}, "ground_state": {"method": "r²SCAN+rVV10", "program": "dft", "energy_above_hull_meV_per_atom": 31, "band_gap_eV": 0.0, "band_gap_with_spin_orbit_eV": 0.0, "magnetic_order": "none"}, "notes_on_the_results": {"notes": ["In so narrow a gap the coupling may have inverted the bands, which this calculation doesn't check.", "The remaining notes are on the crystal's structure and ground state.", "The ground state's Fermi level lies about 0.4 eV above a gap of about 1.3 eV, with 4 electrons between them for every 28 atoms."]}, "run_times": {"this_property": ["HSE06 single point with band energies, 6 runs (28 atoms): from 64 s (9 k-points, bands at 11 k-points) to 93 s (12 k-points, bands at 10 k-points) on 32 vCPUs (Intel Xeon), summing to 7.6 min.", "r²SCAN+SOC single point with band energies (28 atoms, 36 k-points, with a search for the band edges over many further k-points): 2.1 min on 16 vCPUs (Intel Xeon).", "HSE06+SOC single point with band energies, 2 runs (28 atoms, 12 k-points): 19 min (bands at 3 k-points) and 33 min (bands at 13 k-points) on 8 vCPUs (Intel Xeon).", "r²SCAN single point (28 atoms, 12 k-points): 32 s on 4 vCPUs (Intel Xeon).", "r²SCAN single point (28 atoms, 96 k-points): 47 s on 16 vCPUs (Intel Xeon).", "r²SCAN single point with band energies (28 atoms, 60 k-points, bands at 96 k-points): 1.7 min on 16 vCPUs (Intel Xeon).", "Together these used 12 vCPU-hours."]}}